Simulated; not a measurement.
{"formula": "Mg14ZnFeO16", "space_group": "Pmmm", "property": "altermagnetism and spin splitting", "method": {"name": "r²SCAN+U (U = 2.5 eV on Fe)", "program": "dft", "known_error": "Its classing of a given order agreed with a second analysis for all 137 antiferromagnets in our tests, so it is as sure as the calculated order and structure."}, "notes": ["The remaining notes are on the crystal's structure and ground state.", "In our tests on oxides, the gap in r²SCAN with a U missed measured ones by 0.5 eV on average, and was about as often too wide as too narrow.", "r²SCAN+U can choose the wrong magnetic order, or give one to a crystal that really has none."], "caution": "The crystal's structure or ground state is in some doubt; see the notes after the results.", "structure": {"cell": {"a": 4.205, "b": 8.451, "c": 8.458}, "sites": [["Mg", "1a", 0, 0, 0], ["Mg", "1e", 0, 0.5, 0], ["Mg", "2o", 0.5, 0.2495, 0], ["Mg", "2p", 0.5, 0.2471, 0.5], ["Mg", "2s", 0.5, 0, 0.2496], ["Mg", "2t", 0.5, 0.5, 0.2474], ["Mg", "4u", 0, 0.2499, 0.25], ["Zn", "1c", 0, 0, 0.5], ["Fe", "1g", 0, 0.5, 0.5], ["O", "1b", 0.5, 0, 0], ["O", "1d", 0.5, 0, 0.5], ["O", "1f", 0.5, 0.5, 0], ["O", "1h", 0.5, 0.5, 0.5], ["O", "2m", 0, 0.2496, 0], ["O", "2n", 0, 0.2462, 0.5], ["O", "2q", 0, 0, 0.2456], ["O", "2r", 0, 0.5, 0.2438], ["O", "4v", 0.5, 0.2503, 0.251]], "relaxed_in": "r²SCAN+U (U = 2.5 eV on Fe)", "starting_structure": "a calculated one from the Materials Project"}, "values": {"is_altermagnet": false, "largest_spin_moment_within_a_sphere_μB": 3.43}, "ground_state": {"method": "r²SCAN+U", "program": "dft", "energy_above_hull_meV_per_atom": 10, "magnetic_order": "antiferromagnetic"}, "notes_on_the_results": {"notes": ["In the calculated order, spins are opposed in all of the Fe–Fe pairs at 4.21 Å. The real crystal's pattern can be another.", "It isn't an altermagnet, since a translation takes one spin's atoms to the other's, which makes the two spins' bands the same at every k-point. None of the orders that were searched is one.", "The remaining notes are on the crystal's structure and ground state.", "The lowest calculated mixture of competing phases rests on the fitted energy of Fe, with which that metal's compounds are usually off by 0.1 eV for each of its atoms, and seldom by over 0.3. Alloys and other metal-rich compounds of Fe are left out in r²SCAN+U, and one of them might lower the mixture.", "The electrons with a U may settle in several states, and the search for others didn't end, so a lower one may have been missed."]}}